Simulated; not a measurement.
{"material": "NiAl(110) on Nb₂C(0001) (anti-CdI₂ structure)", "family": "metal films on conducting carbides and nitrides", "design": {"metal": "NiAl(110)", "substrate": "Nb2C(0001)"}, "interface": "NiAl(110) on Nb₂C(0001) (anti-CdI₂ structure)", "metal_structure": "caesium chloride", "model": "A clean film on a clean face, at 0 K. It is strained to a common cell with at least six of its atoms to a layer, and never to a smaller one or a multiple of that, even where the two lattices match, so it usually meets the face at many different sites. The work of adhesion is the work to part them, or twice the metal's surface energy if that is less. The contact angle follows from it by the Young–Dupré equation.", "method": "r²SCAN+rVV10 with PAW at 450 eV, in the DFT code. The learned potential PET-MAD searched for the face's reconstruction and the film's placing, and DFT relaxed the lowest that it found, with the ceramic's lower half held and the film's outer layers rigid. There is no dipole correction. Each material's crystal and surface energy, and an insulator's band edges, were calculated once beforehand, and aren't among this design's timed runs.", "check_against_measurements": {"summary": "The work of adhesion was compared with published wetting, mostly read at second hand (Samsonov 1980, Xiao 1996, Nicholas 1998, Frage 2002, and others). Nearly all is of liquid drops, whose works were divided by 0.78, the median ratio of the liquids' measured tensions to the calculated surface energies. Only six pairs on these crystals were scored, too few for a verdict. Changes between Ag, Cu, Co and Ni on TiN were 0.89 J/m² off, against 1.68 for predicting none. The one change of substrate was 2.7 J/m² off, against a single doubtful angle for Co on ZrN, so the least change is supported only for a change of metal. On TiN and TiC, Ag, Cu, Co and Sn came out 0.5 to 1.2 J/m² too high. Pairs that reacted in the laboratory or were disputed were left out, though some are allowed here, such as Co on TiC. The angle was not scored, and the height is unchecked. Those six are all on the rock salt structure. Two that were found later, Cu on Mo₂C and Ag on Ti₂SnC, were missed by 0.1 and 0.2 J/m². The second was calculated to wet fully, so its value is just twice silver's surface energy. The other structures are unchecked, as are films of Sb, Bi and compounds.", "properties": {"work of adhesion": {"bar": "missed, with an error in a change of 1.30 J/m² where at most 0.45 was allowed, on 4 independent changes where 8 were needed", "least_change_taken_as_resolved": "1.5 J/m²"}}}, "warnings": ["The film is perfectly ordered, and none of its elements is let gather at a face. Its contact angle is only formal."], "work_of_adhesion_J_per_m2": 4.0, "work_to_part_J_per_m2": 4.29, "work_to_part_before_sides_relax_J_per_m2": 4.68, "work_to_part_by_PET_MAD_J_per_m2": 3.87, "given_back_as_sides_relax_J_per_m2": {"film": 0.31, "ceramic": 0.07}, "contact_angle_degrees": 0, "metal_surface_energy_J_per_m2": 2.0, "ceramic_surface_energy_mean_of_both_faces_J_per_m2": 2.88, "first_layer_above_highest_ceramic_atom_angstrom": 2.19, "first_layer_to_nearest_ceramic_atom": {"Al–Nb": {"least_angstrom": 2.65, "mean_angstrom": 2.72, "film_atoms": 8, "film_atoms_near_the_least": 8, "near_means_within_angstrom": 0.35}, "Al–C": {"least_angstrom": 3.59, "mean_angstrom": 3.78, "film_atoms": 8, "film_atoms_near_the_least": 7, "near_means_within_angstrom": 0.35}, "Ni–Nb": {"least_angstrom": 2.52, "mean_angstrom": 2.64, "film_atoms": 8, "film_atoms_near_the_least": 8, "near_means_within_angstrom": 0.35}, "Ni–C": {"least_angstrom": 3.54, "mean_angstrom": 3.73, "film_atoms": 8, "film_atoms_near_the_least": 7, "near_means_within_angstrom": 0.35}}, "in_the_top_angstrom_of_a_cell_of_the_bare_face": "1 Nb", "area_angstrom2": 93.1, "film_principal_strains": [0.037, -0.0275], "angle_as_laid_between_film_shortest_in_plane_bond_and_face_shortest_repeat_degrees": 7.6, "k_mesh": [3, 2, 1], "crystals": ["Nb₂C is indexed in P-3m1, with a = 3.127 Å, c = 4.972 Å, as DFT relaxed it. It started from the Materials Project's entry mp-2318, which PET-MAD relaxed first.", "NiAl is indexed in Pm-3m, with a = 2.857 Å, as DFT relaxed it. It started from the Crystallography Open Database's entry 9008802, which PET-MAD relaxed first."], "structure_relaxed_by_PET_MAD": {"cell_angstrom": [[-1.563, 8.124, 0.0], [-10.944, -2.708, 0.0], [0.0, 0.0, 26.901]], "elements": ["Nb", "Nb", "Nb", "Nb", "Nb", "Nb", "Nb", "Nb", "Nb", "Nb", "Nb", "C", "C", "C", "C", "C", "C", "C", "C", "C", "C", "C", "Nb", "Nb", "Nb", "Nb", "Nb", "Nb", "Nb", "Nb", "Nb", "Nb", "Nb", "Nb", "Nb", "Nb", "Nb", "Nb", "Nb", "Nb", "Nb", "Nb", "Nb", "Nb", "C", "C", "C", "C", "C", "C", "C", "C", "C", "C", "C", "Nb", "Nb", "Nb", "Nb", "Nb", "Nb", "Nb", "Nb", "Nb", "Nb", "Nb", "Al", "Al", "Al", "Al", "Al", "Al", "Al", "Al", "Ni", "Ni", "Ni", "Ni", "Ni", "Ni", "Ni", "Ni", "Al", "Al", "Al", "Al", "Al", "Al", "Al", "Al", "Ni", "Ni", "Ni", "Ni", "Ni", "Ni", "Ni", "Ni", "Al", "Al", "Al", "Al", "Al", "Al", "Al", "Al", "Ni", "Ni", "Ni", "Ni", "Ni", "Ni", "Ni", "Ni", "Al", "Al", "Al", "Al", "Al", "Al", "Al", "Al", "Ni", "Ni", "Ni", "Ni", "Ni", "Ni", "Ni", "Ni"], "positions_angstrom": [[-7.817, 0.903, 5.5], [-9.381, 3.611, 5.5], [-4.69, 0.903, 5.5], [-6.254, 3.611, 5.5], [-7.817, 6.319, 5.5], [-1.564, 0.903, 5.5], [-3.127, 3.611, 5.5], [-4.69, 6.319, 5.5], [-9.381, -1.805, 5.5], [-10.944, 0.903, 5.5], [-1.564, 6.319, 5.5], [-9.381, 0.0, 6.696], [-10.944, 2.708, 6.696], [-6.254, 0.0, 6.696], [-7.817, 2.708, 6.696], [-9.381, 5.416, 6.696], [-3.127, 0.0, 6.696], [-4.69, 2.708, 6.696], [-6.254, 5.416, 6.696], [-10.944, -2.708, 6.696], [-1.563, 2.708, 6.696], [-3.127, 5.416, 6.696], [-9.381, 1.805, 7.938], [-10.944, 4.513, 7.938], [-6.254, 1.805, 7.938], [-7.817, 4.513, 7.938], [-7.817, -0.903, 7.938], [-3.127, 1.805, 7.938], [-4.69, 4.513, 7.938], [-4.69, -0.903, 7.938], [-10.944, -0.903, 7.938], [-1.564, 4.513, 7.938], [-3.127, 7.221, 7.938], [-7.829, 0.918, 10.454], [-9.382, 3.634, 10.454], [-4.689, 0.927, 10.515], [-6.246, 3.629, 10.469], [-7.826, 6.35, 10.468], [-1.596, 0.907, 10.511], [-3.121, 3.601, 10.51], [-4.699, 6.342, 10.485], [-9.401, -1.805, 10.458], [-10.965, 0.897, 10.475], [-1.569, 6.328, 10.457], [-9.407, 0.009, 11.687], [-10.914, 2.71, 11.67], [-6.298, 0.034, 11.726], [-7.802, 2.742, 11.664], [-9.399, 5.424, 11.693], [-3.16, 0.016, 11.782], [-4.677, 2.726, 11.751], [-6.273, 5.423, 11.686], [-10.952, -2.715, 11.721], [-1.585, 2.705, 11.765], [-3.104, 5.405, 11.702], [-9.318, 1.82, 12.902], [-10.95, 4.487, 12.955], [-6.272, 1.848, 12.949], [-7.832, 4.546, 12.946], [-7.896, -0.913, 12.926], [-3.127, 1.811, 13.106], [-4.701, 4.573, 12.917], [-4.789, -0.932, 12.95], [-10.946, -0.919, 12.955], [-1.484, 4.566, 12.94], [-3.142, 7.184, 12.928], [-2.897, 8.487, 15.287], [-3.909, 12.287, 15.41], [-5.518, 7.657, 15.425], [-6.53, 11.466, 15.31], [-8.273, 6.826, 15.298], [-9.229, 10.941, 15.238], [-11.126, 6.273, 15.226], [-12.067, 10.42, 15.277], [-2.023, 10.832, 15.29], [-1.398, 6.581, 15.212], [-4.717, 9.974, 15.634], [-3.955, 5.899, 15.196], [-7.388, 9.115, 15.297], [-6.492, 5.201, 15.246], [-10.174, 8.614, 15.203], [-9.362, 4.577, 15.192], [-3.285, 10.35, 17.425], [-2.581, 6.257, 17.33], [-6.135, 9.592, 17.431], [-5.28, 5.56, 17.341], [-8.83, 8.934, 17.31], [-8.021, 4.876, 17.296], [-11.534, 8.296, 17.306], [-10.782, 4.23, 17.278], [-1.553, 8.634, 17.339], [-2.365, 12.708, 17.354], [-4.266, 7.979, 17.407], [-5.149, 11.966, 17.406], [-7.05, 7.239, 17.367], [-7.868, 11.308, 17.35], [-9.792, 6.579, 17.314], [-10.578, 10.646, 17.313], [-2.952, 8.279, 19.38], [-3.734, 12.341, 19.38], [-5.688, 7.602, 19.38], [-6.47, 11.664, 19.38], [-8.424, 6.925, 19.38], [-9.206, 10.987, 19.38], [-11.16, 6.248, 19.38], [-11.942, 10.31, 19.38], [-1.975, 10.648, 19.38], [-1.193, 6.586, 19.38], [-4.711, 9.971, 19.38], [-3.929, 5.909, 19.38], [-7.447, 9.294, 19.38], [-6.665, 5.232, 19.38], [-10.183, 8.617, 19.38], [-9.401, 4.555, 19.38], [-3.343, 10.31, 21.401], [-2.561, 6.248, 21.401], [-6.079, 9.633, 21.401], [-5.297, 5.571, 21.401], [-8.815, 8.956, 21.401], [-8.033, 4.894, 21.401], [-11.551, 8.279, 21.401], [-10.769, 4.217, 21.401], [-1.584, 8.617, 21.401], [-2.366, 12.679, 21.401], [-4.32, 7.94, 21.401], [-5.102, 12.002, 21.401], [-7.056, 7.263, 21.401], [-7.838, 11.325, 21.401], [-9.792, 6.586, 21.401], [-10.574, 10.648, 21.401]]}, "structure_relaxed_by_DFT": {"cell_angstrom": [[-1.563, 8.124, 0.0], [-10.944, -2.708, 0.0], [0.0, 0.0, 26.901]], "elements": ["Nb", "Nb", "Nb", "Nb", "Nb", "Nb", "Nb", "Nb", "Nb", "Nb", "Nb", "C", "C", "C", "C", "C", "C", "C", "C", "C", "C", "C", "Nb", "Nb", "Nb", "Nb", "Nb", "Nb", "Nb", "Nb", "Nb", "Nb", "Nb", "Nb", "Nb", "Nb", "Nb", "Nb", "Nb", "Nb", "Nb", "Nb", "Nb", "Nb", "C", "C", "C", "C", "C", "C", "C", "C", "C", "C", "C", "Nb", "Nb", "Nb", "Nb", "Nb", "Nb", "Nb", "Nb", "Nb", "Nb", "Nb", "Al", "Al", "Al", "Al", "Al", "Al", "Al", "Al", "Ni", "Ni", "Ni", "Ni", "Ni", "Ni", "Ni", "Ni", "Al", "Al", "Al", "Al", "Al", "Al", "Al", "Al", "Ni", "Ni", "Ni", "Ni", "Ni", "Ni", "Ni", "Ni", "Al", "Al", "Al", "Al", "Al", "Al", "Al", "Al", "Ni", "Ni", "Ni", "Ni", "Ni", "Ni", "Ni", "Ni", "Al", "Al", "Al", "Al", "Al", "Al", "Al", "Al", "Ni", "Ni", "Ni", "Ni", "Ni", "Ni", "Ni", "Ni"], "positions_angstrom": [[-7.817, 0.903, 5.5], [-9.381, 3.611, 5.5], [-4.69, 0.903, 5.5], [-6.254, 3.611, 5.5], [-7.817, 6.319, 5.5], [-1.564, 0.903, 5.5], [-3.127, 3.611, 5.5], [-4.69, 6.319, 5.5], [-9.381, -1.805, 5.5], [-10.944, 0.903, 5.5], [-1.564, 6.319, 5.5], [-9.381, 0.0, 6.696], [-10.944, 2.708, 6.696], [-6.254, 0.0, 6.696], [-7.817, 2.708, 6.696], [-9.381, 5.416, 6.696], [-3.127, 0.0, 6.696], [-4.69, 2.708, 6.696], [-6.254, 5.416, 6.696], [-10.944, -2.708, 6.696], [-1.563, 2.708, 6.696], [-3.127, 5.416, 6.696], [-9.381, 1.805, 7.938], [-10.944, 4.513, 7.938], [-6.254, 1.805, 7.938], [-7.817, 4.513, 7.938], [-7.817, -0.903, 7.938], [-3.127, 1.805, 7.938], [-4.69, 4.513, 7.938], [-4.69, -0.903, 7.938], [-10.944, -0.903, 7.938], [-1.564, 4.513, 7.938], [-3.127, 7.221, 7.938], [-7.82, 0.905, 10.439], [-9.379, 3.615, 10.434], [-4.691, 0.911, 10.496], [-6.247, 3.612, 10.443], [-7.821, 6.332, 10.443], [-1.594, 0.899, 10.476], [-3.126, 3.588, 10.484], [-4.694, 6.326, 10.448], [-9.396, -1.812, 10.428], [-10.961, 0.887, 10.447], [-1.564, 6.316, 10.433], [-9.407, -0.004, 11.656], [-10.915, 2.707, 11.641], [-6.286, 0.011, 11.694], [-7.808, 2.727, 11.636], [-9.392, 5.418, 11.658], [-3.147, -0.008, 11.741], [-4.687, 2.71, 11.722], [-6.264, 5.409, 11.649], [-10.953, -2.718, 11.671], [-1.574, 2.701, 11.729], [-3.109, 5.395, 11.662], [-9.328, 1.806, 12.884], [-10.948, 4.492, 12.92], [-6.279, 1.833, 12.927], [-7.826, 4.53, 12.917], [-7.885, -0.912, 12.891], [-3.113, 1.798, 13.07], [-4.7, 4.56, 12.892], [-4.766, -0.96, 12.92], [-10.946, -0.931, 12.916], [-1.492, 4.561, 12.903], [-3.127, 7.168, 12.9], [-2.891, 8.498, 15.254], [-3.916, 12.295, 15.38], [-5.506, 7.662, 15.395], [-6.525, 11.454, 15.284], [-8.262, 6.796, 15.268], [-9.219, 10.927, 15.226], [-11.112, 6.273, 15.207], [-12.076, 10.425, 15.258], [-2.004, 10.855, 15.238], [-1.396, 6.594, 15.149], [-4.706, 9.979, 15.592], [-3.944, 5.914, 15.141], [-7.394, 9.088, 15.268], [-6.463, 5.209, 15.179], [-10.158, 8.602, 15.161], [-9.372, 4.548, 15.097], [-3.273, 10.35, 17.37], [-2.57, 6.26, 17.27], [-6.127, 9.594, 17.38], [-5.274, 5.557, 17.283], [-8.822, 8.934, 17.268], [-8.022, 4.867, 17.232], [-11.528, 8.295, 17.256], [-10.768, 4.236, 17.222], [-1.544, 8.63, 17.298], [-2.361, 12.702, 17.324], [-4.255, 7.976, 17.373], [-5.144, 11.968, 17.376], [-7.045, 7.237, 17.332], [-7.864, 11.31, 17.312], [-9.78, 6.594, 17.288], [-10.575, 10.634, 17.286], [-2.945, 8.278, 19.328], [-3.727, 12.34, 19.328], [-5.681, 7.601, 19.328], [-6.463, 11.663, 19.328], [-8.417, 6.924, 19.328], [-9.199, 10.986, 19.328], [-11.153, 6.247, 19.328], [-11.935, 10.309, 19.328], [-1.968, 10.648, 19.328], [-1.186, 6.586, 19.328], [-4.704, 9.97, 19.328], [-3.922, 5.908, 19.328], [-7.44, 9.294, 19.328], [-6.658, 5.232, 19.328], [-10.176, 8.616, 19.328], [-9.394, 4.554, 19.328], [-3.336, 10.309, 21.348], [-2.554, 6.247, 21.348], [-6.072, 9.632, 21.348], [-5.29, 5.57, 21.348], [-8.808, 8.955, 21.348], [-8.026, 4.893, 21.348], [-11.544, 8.278, 21.348], [-10.762, 4.216, 21.348], [-1.577, 8.616, 21.348], [-2.359, 12.678, 21.348], [-4.313, 7.94, 21.348], [-5.095, 12.002, 21.348], [-7.049, 7.262, 21.348], [-7.831, 11.324, 21.348], [-9.785, 6.586, 21.348], [-10.567, 10.648, 21.348]]}, "work_of_adhesion_is_capped": "The calculated work to part is larger than the metal's own work of cohesion, so the work of adhesion is the latter. The work to part is the interface's, and a margin of under about 0.1 J/m² doesn't settle which would break first.", "run_times": ["search of a film's placings with PET-MAD (130 atoms): 75 s on 16 vCPUs (AMD EPYC).", "r²SCAN+rVV10 relaxation of a slab, 5 runs (64 to 130 atoms): 41 to 216 s each on 16 vCPUs (AMD EPYC, Intel Xeon)."]}